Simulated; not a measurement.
{"formula": "LiSn2As2", "space_group": "R-3m", "property": "sound speeds, the Debye temperature, and rough estimates of the thermal conductivity", "method": {"name": "Christoffel's equation for sound, starting from the crystal as relaxed in LDA", "program": "dft", "run_in": "LDA", "by_quantity": ["Debye temperature, longitudinal speed of sound, transverse speed of sound: LDA, from the elastic constants"], "in_general": "The elastic constants, from strained cells in the ground state's own method, give the speeds and the Debye temperature. Cahill's model gives the conductivity of a glass, and Slack's formula a rough one for the crystal, with no scattering calculated and the anharmonicity guessed from Poisson's ratio. In our test on 51 measured crystals, with r²SCAN's elastic constants, Slack's was typically off by a factor of 2.6, either way. The ground state's own program gives the stresses. Our own scripts fit the elastic constants to them, and apply the published formulas.", "caveats": ["The real crystal has Sn in place of some of this Li. This is the ideal LiSn₂As₂."]}, "values": {"longitudinal_sound_speed_of_a_polycrystal_in_km/s": 3.6, "shear_sound_speed_of_a_polycrystal_in_km/s": 2.03, "Debye_mean_of_the_sound_speeds_in_km/s": 2.22, "highest_sound_speed_in_any_direction_in_km/s": 4.13, "lowest_sound_speed_in_any_direction_in_km/s": 1.79, "acoustic_impedance_of_a_polycrystal_in_MRayl": 21.4, "Debye_temperature_from_the_elastic_constants_in_K": 236, "least_lattice_thermal_conductivity_at_300_K_by_Cahill's_model_in_W/(m_K)": 0.52, "lattice_thermal_conductivity_at_300_K_by_Slack's_formula_in_W/(m_K)": null}, "structure": {"cell": {"a": 3.953, "c": 24.44}, "sites": [["Li", "3a", 0, 0, 0], ["Sn", "6c", 0, 0, 0.2144], ["As", "6c", 0, 0, 0.3951]], "relaxed_in": "LDA", "starting_structure": "a calculated one, made by putting other elements into a structure from the Materials Project or the Crystallography Open Database and relaxing it with the learned potential PET-OMat"}, "notes_on_the_results": {"notes": ["Sound, from the elastic constants by the DFT code's LDA: in a polycrystal 3.60 km/s lengthwise and 2.03 in shear, from a bulk modulus of 44.3 GPa, a shear modulus of 24.4 GPa and a density of 5.94 g/cm³. Its acoustic impedance is 21.4 MRayl.", "The three waves' speeds in km/s are 4.13, 2.31 and 1.79 along a; 2.99, 1.79 and 1.79 along c. Over all directions they range from 1.79 to 4.13.", "Debye temperature: 236 K, from a mean speed of 2.22 km/s, which is over the single crystal's directions and weights the slowest waves most.", "Cahill's model gives 0.52 W/(m K) at 300 K for the conductivity that its lattice would have as a glass, which is roughly the least that it could have.", "In LDA it is a metal, whose electrons carry and scatter heat, so Slack's estimate is left out."]}, "run_times": {"this_calculation": ["LDA relaxation in a fixed cell for the elastic constants, 4 runs (5 atoms, 17×17×17 k-mesh): from 58 s to 1.7 min (both of those: 5 steps) on 16 vCPUs, summing to 4.9 min."]}}